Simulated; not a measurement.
{"formula": "Na2Cu2ZrSe4", "space_group": "C2/m", "property": "Bader charges", "method": {"name": "r²SCAN, with Bader's analysis of the density", "program": "our DFT code", "known_error": "In our tests on over 100 crystals, our DFT code's and VASP's mean charges of an element differed by 0.01 e in the median, and by about 0.3 e at most, in perchlorates, where our DFT code's match a calculation with all the electrons."}, "notes": ["Sites are numbered by element in the order of the structure's list, and are given only where an element's atoms differ by 0.05 e or more.", "A Bader charge is not an oxidation state: in a salt it's usually smaller, and in an alloy it also counts how the atoms share the space.", "Our own script averages the atoms' charges, and gives any maximum of the density on a bond between two like atoms of a non-metal or metalloid to those atoms.", "Electrons between the atoms, as in an electride, count as an atom's unless the density has a maximum there.", "The remaining notes are on the crystal's structure and ground state.", "r²SCAN puts Cu's and Ag's filled d levels too high, so such a compound's gap is typically 0.6 to 1.1 eV too narrow, and can close."], "values": {"mean_charges_e": {"Na": 0.87, "Cu": 0.34, "Zr": 2.02, "Se": -1.11}, "charges_of_unlike_sites_e": {"Se1": -1.05, "Se2": -1.17}, "mean_basin_volumes_Å3": {"Na": 9.9, "Cu": 13.6, "Zr": 13.5, "Se": 32.0}}, "structure": {"cell": {"a": 14.226, "b": 3.876, "c": 7.382, "beta": 112.21}, "sites": [["Na", "4i", 0.1369, 0, 0.5651], ["Cu", "4i", 0.3168, 0, 0.0091], ["Zr", "2a", 0, 0, 0], ["Se", "4i", 0.2048, 0, 0.2066], ["Se", "4i", 0.4881, 0, 0.2492]], "relaxed_in": "r²SCAN", "starting_structure": "a calculated one, made by putting other elements into a structure from the Materials Project or the Crystallography Open Database and relaxing it with the learned potential PET-OMat"}, "ground_state": {"method": "r²SCAN", "program": "our DFT code", "energy_above_hull_meV_per_atom": 9, "magnetic_order": "none"}, "run_times": {"this_property": ["Our DFT code, r²SCAN single point with Bader charges (9 atoms, 525 k-points): 21 s on 16 vCPUs (Intel Xeon)."]}}